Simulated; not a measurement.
{"formula": "Cu2CoF6", "space_group": "C2/m", "property": "phonon spectrum", "method": {"name": "harmonic phonons by finite displacements in r²SCAN+U", "program": "Our DFT code for the forces and phonopy 4.13 for the interpolation, with our own scripts for the force constants and sums", "known_error": "In our tests of r²SCAN, 11 of 136 crystals with a measured structure had an imaginary mode, and in 7 crystals whose lowest mode was at 20i to 73i cm⁻¹, VASP's lay within 9 cm⁻¹ of it."}, "notes": ["The force constants are from frozen waves at 8 distinct wavevectors, on a superlattice that is at least 7 Å across.", "Its magnetic state has less symmetry than its space group, as has any distortion that comes with it, which can split modes, and where it makes two kinds of one named point, the softer is listed.", "The LO–TO splitting is from Born charges and ε∞ found by perturbation theory in our DFT code with PBEsol+U, on the crystal as relaxed in PBEsol+U, with a U of 3.32 eV on Co and 7 eV on Cu, so the longitudinal modes and the highest frequency are less sure than the rest.", "The optical frequencies at Γ are without the shift of the longitudinal modes.", "The zone's boundary is listed only where a wave doubles the cell.", "A negative frequency is an imaginary one.", "Wavevectors q are in the reciprocal axes of the conventional cell.", "The remaining notes are on the crystal's structure and ground state.", "r²SCAN+U can choose the wrong magnetic order, or give one to a crystal that really has none."], "caution": "Some of these results are doubtful; see the notes after them.", "values": {"has_imaginary_modes": true, "most_imaginary_frequency_cm-1": -38, "most_imaginary_at": "q = (1/2, 1/2, 0)", "highest_frequency_cm-1": 679, "optical_frequencies_at_gamma_cm-1": [62, 86, 88, 112, 139, 145, 160, 174, 184, 210, 211, 223, 234, 259, 260, 267, 326, 365, 438, 454, 472, 509, 614, 620], "highest_longitudinal_frequency_at_gamma_cm-1": 679, "frequencies_at_zone_boundary_cm-1": {"q = (1/2, 1/2, 0)": [-38, 35, 74, 83, 106, 113, 118, 137, 157, 170, 178, 199, 213, 219, 248, 278, 287, 302, 341, 355, 364, 405, 420, 488, 499, 583, 586], "q = (1/2, 1/2, 1/2)": [-32, -4, 75, 105, 107, 118, 121, 145, 153, 169, 179, 198, 214, 224, 247, 267, 279, 304, 334, 359, 359, 393, 450, 471, 508, 579, 591], "q = (1, 0, 1/2)": [23, 47, 58, 77, 85, 109, 112, 142, 143, 181, 186, 193, 200, 212, 233, 243, 249, 262, 282, 353, 359, 441, 451, 507, 508, 613, 621], "q = (1, 0, 0)": [54, 64, 83, 85, 98, 104, 114, 122, 162, 168, 169, 181, 189, 219, 231, 234, 263, 271, 274, 311, 383, 436, 462, 480, 555, 613, 621], "q = (0, 0, 1/2)": [58, 68, 70, 81, 98, 107, 114, 141, 151, 161, 176, 178, 183, 221, 233, 241, 249, 256, 269, 320, 337, 433, 486, 519, 556, 614, 620]}, "dispersion_cm-1": {"(ζ, 0, 0)": {"ζ = 0": [0, 0, 0, 62, 86, 107, 112, 140, 145, 174, 184, 206, 210, 211, 234, 237, 259, 260, 268, 326, 376, 444, 472, 509, 521, 614, 620], "ζ = 1/2*": [39, 41, 71, 75, 90, 107, 110, 137, 150, 169, 182, 191, 195, 216, 228, 236, 255, 268, 271, 322, 383, 449, 470, 477, 546, 613, 621], "ζ = 1": [54, 64, 83, 85, 98, 104, 114, 122, 162, 168, 169, 181, 189, 219, 231, 234, 263, 271, 274, 311, 383, 436, 462, 480, 555, 613, 621]}, "(0, ζ, 0)": {"ζ = 0": [0, 0, 0, 62, 86, 89, 132, 140, 145, 160, 174, 184, 210, 219, 224, 234, 260, 267, 316, 326, 365, 438, 454, 472, 509, 620, 679], "ζ = 1/2*": [-44, 37, 69, 83, 107, 123, 123, 133, 149, 168, 181, 201, 208, 220, 258, 273, 291, 309, 327, 358, 360, 403, 443, 461, 509, 580, 589], "ζ = 1": [54, 64, 83, 85, 98, 104, 114, 122, 162, 168, 169, 181, 189, 219, 231, 234, 263, 271, 274, 311, 383, 436, 462, 480, 555, 613, 621]}, "(0, 0, ζ)": {"ζ = 0": [0, 0, 0, 62, 86, 98, 112, 145, 160, 167, 174, 184, 210, 211, 223, 234, 259, 260, 270, 326, 366, 439, 472, 509, 554, 614, 620], "ζ = 1/4*": [34, 35, 66, 76, 94, 104, 107, 144, 155, 160, 178, 182, 194, 214, 227, 238, 250, 265, 268, 325, 352, 430, 485, 513, 555, 614, 620], "ζ = 1/2": [58, 68, 70, 81, 98, 107, 114, 141, 151, 161, 176, 178, 183, 221, 233, 241, 249, 256, 269, 320, 337, 433, 486, 519, 556, 614, 620]}}, "density_of_states": {"bin_width_cm-1": 40, "percent_of_modes": [2, 8, 11, 12, 12, 9, 10, 6, 7, 2, 4, 4, 4, 2, 2, 5, 0], "percent_imaginary": 1.0}, "mean_frequency_cm-1": null, "zero_point_energy_meV_per_atom": null, "vibrational_entropy_J_per_K_mol_atoms": null, "isochoric_heat_capacity_J_per_K_mol_atoms": null}, "structure": {"cell": {"a": 10.532, "b": 3.695, "c": 6.597, "beta": 122.16}, "sites": [["Cu", "4i", 0.1801, 0, 0.6263], ["Co", "2a", 0, 0, 0], ["F", "4i", -0.0068, 0, 0.6953], ["F", "4i", 0.2982, 0, 0.3808], ["F", "4i", 0.3655, 0, 0.9228]], "relaxed_in": "r²SCAN+U (U = 2.3 eV on Co)", "starting_structure": "a calculated one from the Alexandria database"}, "ground_state": {"method": "r²SCAN+U", "program": "our DFT code", "energy_above_hull_meV_per_atom": 69, "magnetic_order": "antiferromagnetic"}, "notes_on_the_results": {"notes": ["There are imaginary modes at 4 of the 8 wavevectors that were calculated. The lowest calculated mode is 38i cm⁻¹ at q = (1/2, 1/2, 0). It has 94% of its kinetic energy on F. F moves furthest. So the crystal would distort at 0 K, unless zero-point motion prevents it. Heat can make such a structure stable, which harmonic phonons can't show. The interpolation between the waves goes down to 49i cm⁻¹, which may be its own error.", "The sums over the modes don't count as values, since they need every mode to be real. With every imaginary mode, which is 1.0% of all, taken as a real one of the same size, the sums over the zone give a mean frequency of 259 cm⁻¹, a zero-point energy of 48.1 meV per atom, and at 298 K an entropy of 27.2 and a heat capacity of 21.3 J/(K·mol of atoms). The lowest gap in the spectrum runs from 558 to 579 cm⁻¹.", "The forces are those of its calculated antiferromagnetic order at 0 K.", "The dispersion's lines are in the reciprocal axes of the conventional cell, and run from Γ up to the wave that doubles the primitive cell. A point with * is interpolated, which is least sure for the lowest branches, and can make a real mode imaginary. At ζ = 0 the longitudinal modes have their shift for that direction. On a superlattice under 10 Å across, a low mode with * can be off by half or more, as one was in our test of HfVGe. A mode with * that lies below the lowest calculated one may be the interpolation's own error. The moments make some equivalent directions unlike. Each line is only one of those, and its indices don't say which. Here the interpolation may well make the lowest modes too soft.", "The remaining notes are on the crystal's structure and ground state.", "In its magnetic order, a distortion shifts atoms by up to 0.02 Å, which is averaged out in the structure that is given.", "The crystal has moments on Cu, which has no U, and in our tests on such compounds the gap in r²SCAN+U was typically a third of HSE06's."]}, "run_times": {"this_property": ["Our DFT code, r²SCAN+U single point, 136 runs (spin-polarised): from 19 s (18 atoms, 128 k-points) to 84 s (36 atoms, 64 k-points) on 16 vCPUs (AMD EPYC), summing to 1.8 h.", "Our DFT code, PBEsol+U single point, 4 runs (18 atoms, spin-polarised): from 13 s (36 k-points, light settings) to 22 s (48 k-points) on 4 vCPUs (AMD EPYC), summing to 69 s.", "Our DFT code, PBEsol+U single point (18 atoms, 210 k-points, spin-polarised): 23 s on 16 vCPUs (AMD EPYC).", "Our DFT code, PBEsol+U search for the lowest filling of the orbitals, 2 runs (18 atoms, 12 k-points, spin-polarised, light settings): 8 to 91 s each on 4 vCPUs (AMD EPYC).", "Our DFT code, PBEsol+U relaxation (18 atoms, 48 k-points, spin-polarised, 6 steps): 15 s on 16 vCPUs (AMD EPYC).", "Our DFT code, PBEsol+U single point with band energies, 3 runs (18 atoms, 210 k-points, spin-polarised): from 26 s (bands at 15 k-points) to 33 s (bands at 191 k-points) on 16 vCPUs (AMD EPYC), summing to 90 s.", "Our DFT code, PBEsol+U DFPT permittivity and Born charges with their ground state (18 atoms, 80 k-points, further k-points of its own for the field's response, spin-polarised): 2.9 min on 16 vCPUs (AMD EPYC).", "phonopy, phonon spectrum and thermal properties from given force constants (9 atoms): 4 s on 4 vCPUs (AMD EPYC).", "phonopy, phonon density of states from given force constants (9 atoms): 3 s on 4 vCPUs (AMD EPYC).", "phonopy, phonon dispersion from given force constants (9 atoms): 2 s on 4 vCPUs (AMD EPYC).", "Together these used 30 vCPU-hours."]}}